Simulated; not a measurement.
{"material": "bilayer RuOCl₂", "family": "bilayers of layered halides, oxides and other crystals", "design": {"layer": "RuOCl2"}, "joint": "bilayer RuOCl₂", "method": "Two layers in vacuum, at 0 K, with their atoms and lattice relaxed in r²SCAN+rVV10 (PAW, 500 eV, and 700 eV for the lattice). They are also pressed up to 1.2 Å closer and relaxed again, and the lower minimum is kept. Stiffnesses are those between the layers' centres of mass, with each plane of atoms free to move as a whole, and that for shear is the mean of two directions. The parted layers keep the joint's lattice. Where a crystal has two unlike gaps that alternate, only one is calculated. Band gaps are found on a k-mesh, where any spin–orbit shift is r²SCAN's, and any shift to HSE06 is interpolated from a mesh that may be coarser. Energies and forces have no spin–orbit coupling or dipole correction. No other stacking, magnetic order or charge-density wave is sought.", "check_against_measurements": {"summary": "The gap was compared with those of 43 bulk crystals (Crystallography Open Database), 36 of them with halogens outermost. On the 40 that gave a value it was 0.02 Å too wide on average, and 0.11 Å off in a change between two of them, against 1.0 Å for predicting none. Only three had gaps under 2 Å, which came out about 0.16 Å too narrow, and without them the error is 0.09 Å against 0.46. All but one had at most 8 atoms in a layer's cell, as only half of the list does. The comparison leaves out hydroxides, which are unchecked, and five layers with pnictogens outermost that had been compared earlier, one of which was 1.1 Å wider than its bulk crystal. The stiffnesses were compared with 13 crystals' each, nearly all from a bulk crystal's elastic constants or vibrations, which needn't be a bilayer's. A change in the shear stiffness was off by a factor of 2.3, against 2.7 for predicting none, and one in the normal stiffness by a factor of 2.6, which is no better than predicting none. Without that same pnictogen the factors are 1.5 and 1.9. The work of separation is unchecked.", "properties": {"gap between the layers": {"bar": "met", "least_change_taken_as_resolved": "0.35 Å"}}, "failed": {"normal stiffness": "an error in a change of 0.96 in the logarithm, against a bar of 0.25 and 0.88 for predicting no change"}}, "caution": "Some of these results are doubtful; see the notes after them.", "start": "The layers began as they lie in a library's structure of the crystal, in space group 71, which a learned potential had relaxed. Their gap began at 2.57 Å. Once relaxed, they were pressed 1.2 Å closer and relaxed again, which led to the same energy, within 0.002 J/m².", "spins": "The calculation has no spin polarisation, since parallel spins didn't lower the energy of one layer, as it began, by over 5 meV a cell.", "k_mesh": [15, 15], "values": {"normal_stiffness_GPa_per_nm": 50.9, "breathing_mode_per_cm": 34.3, "breathing_mode_share_of_rigid_motion": 1.0, "shear_stiffness_GPa_per_nm": 32.9, "shear_modes_per_cm": [23.4, 31.2], "gap_between_outermost_nuclei_angstrom": 2.432, "nearest_atoms": "Cl–Cl", "nearest_distance_angstrom": 3.51, "work_of_separation_J_per_m2": 0.27, "rigid_pull_angstrom_and_J_per_m2": [[-0.357, 0.0497], [-0.177, 0.0103], [0.003, 0.0], [0.183, 0.0077], [0.363, 0.0257], [0.543, 0.0486], [0.723, 0.073], [0.903, 0.0969], [1.083, 0.119]], "one_layer_as_it_lies_in_the_joint": {"method": "r²SCAN+rVV10 without spin–orbit coupling", "band_gap_eV": 0}, "bilayer": {"method": "r²SCAN+rVV10 without spin–orbit coupling", "band_gap_eV": 0}}, "structure_before_relaxing": {"lattice_angstrom": [[3.5457, 0.0, 0.0], [0.0, 3.6574, 0.0], [0.0, 0.0, 25.92]], "symbols": ["Ru", "Cl", "Cl", "O", "Ru", "Cl", "Cl", "O"], "positions_angstrom": [[0.0, 0.0, 10.066], [1.773, 0.0, 11.676], [1.773, 0.0, 8.455], [0.0, 1.829, 10.066], [1.773, 1.829, 15.854], [0.0, 1.829, 17.465], [0.0, 1.829, 14.244], [1.773, 0.0, 15.854]], "layer": [0, 0, 0, 0, 1, 1, 1, 1]}, "structure": {"lattice_angstrom": [[3.5176, 0.0, 0.0], [0.0, 3.6453, 0.0], [0.0, 0.0, 25.92]], "symbols": ["Ru", "Cl", "Cl", "O", "Ru", "Cl", "Cl", "O"], "positions_angstrom": [[0.0, 0.0, 10.128], [1.759, 0.0, 11.742], [1.759, 0.0, 8.504], [0.0, 1.823, 10.129], [1.759, 1.823, 15.789], [0.0, 1.823, 17.413], [0.0, 1.823, 14.175], [1.759, 0.0, 15.788]], "layer": [0, 0, 0, 0, 1, 1, 1, 1]}, "notes_on_the_results": {"warnings": ["The lack of a band gap may be false. Many crystals with a partly filled d shell owe theirs to opposed spins, ordered orbitals or a distortion, and none of those was sought."]}, "run_times": ["r²SCAN+rVV10 single points (4 atoms): 11 s on 4 vCPUs (AMD EPYC).", "r²SCAN+rVV10 single points (4 atoms): 8 s on 16 vCPUs (AMD EPYC).", "r²SCAN+rVV10 relaxation of the lattice in the DFT code, 2 runs (8 atoms): 80 to 166 s each on 16 vCPUs (AMD EPYC, Intel Xeon).", "r²SCAN+rVV10 relaxation (8 atoms): 8 s on 16 vCPUs (AMD EPYC).", "r²SCAN+rVV10 relaxation, 2 runs (4 atoms): 99 to 102 s each on 4 vCPUs (AMD EPYC).", "r²SCAN+rVV10 single points, 6 runs (8 atoms): 61 to 299 s each on 16 vCPUs (AMD EPYC, Intel Xeon).", "r²SCAN+rVV10 band edges, 2 runs (4 to 8 atoms): 8 to 9 s each on 16 vCPUs (AMD EPYC)."]}